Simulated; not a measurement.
{"formula": "K2MnHf3S8", "space_group": "R3m", "property": "Bader charges", "method": {"name": "r²SCAN+rVV10, with Bader's analysis of the density", "program": "our DFT code", "known_error": "In our tests on over 100 crystals, our DFT code's and VASP's mean charges of an element differed by 0.01 e in the median, and by about 0.3 e at most, in perchlorates, where our DFT code's match a calculation with all the electrons."}, "notes": ["Sites are numbered by element in the order of the structure's list, and are given only where an element's atoms differ by 0.05 e or more.", "A Bader charge is not an oxidation state: in a salt it's usually smaller, and in an alloy it also counts how the atoms share the space.", "Our own script averages the atoms' charges, and gives any maximum of the density on a bond between two like atoms of a non-metal or metalloid to those atoms.", "The values leave out spin–orbit coupling.", "The remaining notes are on the crystal's structure and ground state.", "Without a U, the gap in r²SCAN+rVV10 of a compound with moments on an open d shell can be several times too narrow.", "r²SCAN+rVV10 can choose the wrong magnetic order, or give one to a crystal that really has none."], "structure": {"cell": {"a": 7.359, "c": 23.472}, "sites": [["K", "3a", 0, 0, 0], ["K", "3a", 0, 0, 0.3487], ["Mn", "3a", 0, 0, 0.5043], ["Hf", "9b", 0.1642, 0.8358, 0.8322], ["S", "3a", 0, 0, 0.2242], ["S", "3a", 0, 0, 0.7695], ["S", "9b", 0.164, 0.836, 0.1059], ["S", "9b", 0.1706, 0.8294, 0.5606]], "relaxed_in": "r²SCAN+rVV10", "starting_structure": "a calculated one from the Alexandria database"}, "values": {"mean_charges_e": {"K": 0.84, "Mn": 1.29, "Hf": 2.27, "S": -1.22}, "charges_of_unlike_sites_e": {"S1": -1.22, "S2": -1.18, "S3": -1.25, "S4": -1.21}, "mean_basin_volumes_Å3": {"K": 22.5, "Mn": 11.4, "Hf": 12.1, "S": 30.7}}, "ground_state": {"method": "r²SCAN+rVV10", "program": "our DFT code", "energy_above_hull_meV_per_atom": 18, "magnetic_order": "antiferromagnetic"}, "notes_on_the_results": {"notes": ["The basins leave out 8% of the cell, where the density is under 0.001 electrons per bohr³."]}, "run_times": {"this_property": ["Our DFT code, r²SCAN+rVV10 single point with Bader charges (28 atoms, 64 k-points, spin-polarised): 2.1 min on 16 vCPUs (Intel Xeon)."]}}